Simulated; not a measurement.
{"formula": "Cs2FeF5", "space_group": "P4/mmm", "property": "orbital make-up of the electronic states", "method": {"name": "r²SCAN+U (U = 2.5 eV on Fe), with Löwdin's projections of the states", "program": "our DFT code", "known_error": "In our tests on eleven compounds of Cr to Ni, VASP's U, which acts on other orbitals than our DFT code's, gave the d states 1 to 9 points more of the valence edge, in one made the lowest empty state another band's, and moved the d states' centre up by up to 0.4 eV and the anion's p down by up to 0.6 in the five where those were compared, while another choice of orbitals often changes a share by 10 to 60% of itself."}, "notes": ["Our DFT code projects the states on free atoms' orbitals, made orthogonal by Löwdin's method, and our own script averages over energy, so counts and shares are approximate.", "A shell's centre is the mean energy of the middle 80% of its filled states, over all its element's atoms, and its marks are the means around their 10% and 90% points. Its count includes its share of the bonds, so a formally empty shell has one too.", "What a shell has below the lowest energy that is counted, as in the 2s bands of N, O and F, is left out, so its count can be short.", "Energies are from the valence-band top, and states are counted down to −12 eV, or −17 for Cs 5p. A shell may have gaps between its marks, so its centre is a mean and needn't be a level. Weight in a distant band can pull a mark far out, and the centre too.", "The U lowers the filled states of the shell that it acts on and raises the empty ones, so these figures depend on its size.", "The shares of the highest filled and the lowest empty state are means over any states that are degenerate with them. Those within 0.3 eV can differ, since a flatter band nearby can outweigh that state.", "The rest of the states lies in shells that aren't named, such as most elements' outer s, or in no orbital, as between the atoms. Most metals' empty p shells aren't projected on, so their neighbours' counts and shares take in part of that weight.", "The empty d shell of Cs isn't projected on, so the other atoms' shares take in part of that weight.", "These states are calculated without spin–orbit coupling, which would split Cs 5p.", "The remaining notes are on the crystal's structure and ground state.", "In our tests on five chlorides and bromides, the gap in r²SCAN with a U was up to 1.5 eV too narrow. We have tested no fluoride, whose gap may be several eV too narrow.", "r²SCAN+U can choose the wrong magnetic order, or give one to a crystal that really has none."], "structure": {"cell": {"a": 6.595, "c": 4.028}, "sites": [["Cs", "2e", 0, 0.5, 0.5], ["Fe", "1a", 0, 0, 0], ["F", "1b", 0, 0, 0.5], ["F", "4j", 0.2058, 0.2058, 0]], "relaxed_in": "r²SCAN+U (U = 2.5 eV on Fe)", "starting_structure": "a calculated one from the Open Quantum Materials Database"}, "values": {"filled_shells": {"Cs 5p": {"electrons_per_atom": 6.0, "centre_eV": -5.38, "lower_mark_eV": -5.8, "upper_mark_eV": -4.3}, "Fe 3d": {"electrons_per_atom": 5.5, "centre_eV": -5.23, "lower_mark_eV": -6.5, "upper_mark_eV": -1.4}, "F 2p": {"electrons_per_atom": 5.7, "centre_eV": -2.11, "lower_mark_eV": -4.4, "upper_mark_eV": -1.2}}, "shares_within_0.3_eV_of_the_valence_band_top_percent": {"F 2p": 73, "Fe 3d": 25, "the rest": 2}, "shares_within_0.3_eV_of_the_conduction_band_bottom_percent": {"Fe 3d": 91, "F 2p": 8, "the rest": 1}, "shares_of_the_highest_filled_state_percent": {"F 2p": 73, "Fe 3d": 25, "the rest": 2}, "shares_of_the_lowest_empty_state_percent": {"Fe 3d": 92, "F 2p": 8, "the rest": 1}}, "ground_state": {"method": "r²SCAN+U", "program": "our DFT code", "energy_above_hull_meV_per_atom": 0, "magnetic_order": "antiferromagnetic"}, "notes_on_the_results": {"notes": ["The highest energy at which Cs 5p holds most of the states is −4.80 eV, with no empty range between that and the next filled states."]}, "run_times": {"this_property": ["Our DFT code, r²SCAN+U single point with density of states (16 atoms, 4×4×4 k-mesh, 9×9×9 k-mesh for the density of states, spin-polarised): 49 s on 16 vCPUs (Intel Xeon)."]}}